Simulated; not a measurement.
{"formula": "TiCoIr6", "space_group": "P4/mmm", "property": "altermagnetism and spin splitting", "method": {"name": "r²SCAN", "program": "dft", "known_error": "Its classing of a given order agreed with a second analysis for all 137 antiferromagnets in our tests, so it is as sure as the calculated order and structure."}, "notes": ["The values leave out spin–orbit coupling.", "The remaining notes are on the crystal's structure and ground state.", "r²SCAN puts the magnetic metals Cr, Fe and Co too low in energy beside many of their compounds, so one that has been made can seem unstable, most of all where that element is among its competing phases.", "r²SCAN can give a metal moments that are too large, or that the real one lacks, and can choose the wrong order."], "values": {"is_altermagnet": false, "largest_spin_moment_within_a_sphere_μB": 2.2}, "structure": {"cell": {"a": 5.401, "c": 3.825}, "sites": [["Ti", "1a", 0, 0, 0], ["Co", "1c", 0.5, 0.5, 0], ["Ir", "2f", 0, 0.5, 0], ["Ir", "4k", 0.2547, 0.2547, 0.5]], "relaxed_in": "r²SCAN", "starting_structure": "a calculated one from the Alexandria database"}, "ground_state": {"method": "r²SCAN", "program": "dft", "energy_above_hull_meV_per_atom": 53, "magnetic_order": "antiferromagnetic"}, "notes_on_the_results": {"notes": ["In the calculated order, spins are opposed in all of the Co–Co pairs at 3.83 Å and in all at 5.40 Å. The real crystal's pattern can be another.", "It isn't an altermagnet, since a translation takes one spin's atoms to the other's, which makes the two spins' bands the same at every k-point. None of the orders that were searched is one."]}}